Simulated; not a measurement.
{"formula": "Sr6IrAu2", "space_group": "Pnnm", "property": "relaxed structure and formation energy", "method": {"name": "r²SCAN", "program": "our DFT code", "known_error": "On alloys and other crystals with few anions or none in our tests, it missed measured formation enthalpies by 0.05 eV per atom and volumes by 1.5% on average. Its competing phases and elements may have used any of our builds. Put on one zero, their energies agreed within 0.13 meV per atom in nine of ten, but about one magnetic run in fifty ended in another state."}, "notes": ["A learned potential took the relaxation's first steps, and DFT finished it. No distortion of lower symmetry was looked for, except any that an order of spins or orbitals brings, so the crystal may be unstable against one.", "The values with spin–orbit coupling rest on a further run, with no atom moved. All the others leave it out. In our tests on six compounds, our DFT code and VASP differed by 0.01 eV per atom on average in the coupling's effect on the formation energy.", "The hull is built from a list of measured and predicted phases of these elements, in the same method. Most of those were relaxed by a learned potential and then loosely by DFT, which in a few left the potential's cell as it was.", "In our tests the cohesive energies of 22 transition metals missed by 0.4 eV per atom on average, and a compound carries its elements' errors in proportion.", "The states at the Fermi level are averaged over about 0.1 eV.", "A label such as Sr1 counts that element's sites, in the structure's order.", "The formation energy is relative to fcc Sr (ferromagnetic in r²SCAN, unlike the real metal; the moments lower that metal by about 8 meV per Sr atom), fcc Ir and fcc Au.", "Our list of phases has no other structure of this formula, so none was compared."], "structure": {"cell": {"a": 7.224, "b": 7.681, "c": 13.06}, "sites": [["Sr", "4g", 0.2256, 0.3176, 0], ["Sr", "8h", 0.2337, 0.8423, 0.1587], ["Ir", "2a", 0, 0, 0], ["Au", "4f", 0, 0.5, 0.1765]], "relaxed_in": "r²SCAN", "before_relaxation": {"source": "a calculated one from the Alexandria database", "space_group": "Pnnm", "cell": {"a": 7.213, "b": 7.711, "c": 13.14}, "sites": [["Sr", "4g", 0.2296, 0.3173, 0], ["Sr", "8h", 0.2355, 0.8418, 0.1582], ["Ir", "2a", 0, 0, 0], ["Au", "4f", 0, 0.5, 0.1757]]}}, "values": {"formation_energy_eV_per_atom": -0.446, "energy_above_hull_meV_per_atom": 36, "cohesive_energy_eV_per_atom": 3.19, "band_gap_eV": 0.0, "states_at_fermi_level_per_eV_per_atom": 0.55, "unenhanced_sommerfeld_coefficient_mJ_per_K2_per_mol_of_atoms": 1.29, "density_g_per_cm3": 5.1, "volume_Å3_per_atom": 40.26, "magnetic_order": "none", "formation_energy_with_spin_orbit_eV_per_atom": -0.426, "band_gap_with_spin_orbit_eV": 0.0, "states_at_fermi_level_with_spin_orbit_per_eV_per_atom": 0.54, "dimensions_of_bonding": 3, "is_polar": false, "nearest_neighbours_Å": {"Sr–Ir": 2.93, "Sr–Au": 3.13}, "neighbours": {"Sr1": "1 Ir at 2.93 Å and 2 Au at 3.15 Å", "Sr2": "1 Ir at 2.94 Å and 2 Au at 3.13 Å", "Ir": "6 Sr (2 at 2.93 and 4 at 2.94 Å) [octahedron]", "Au": "6 Sr (4 at 3.13 and 2 at 3.15 Å) [octahedron, angles 81 to 93°]"}, "lowest_mixture_of_other_formulas": [{"formula": "Sr2Au", "space_group": "Pbca", "share_of_atoms": 0.667, "formation_energy_eV_per_atom": -0.59, "structure_is_by_analogy": true}, {"formula": "SrIr", "space_group": "P6_3/mmc", "share_of_atoms": 0.178, "formation_energy_eV_per_atom": -0.361, "structure_is_by_analogy": true}, {"formula": "Sr6Ir", "space_group": "Pnma", "share_of_atoms": 0.156, "formation_energy_eV_per_atom": -0.158, "structure_is_from": "Alexandria"}], "energy_above_that_mixture_meV_per_atom": 36}, "notes_on_the_results": {"notes": ["No lower state came from starting with parallel spins."]}, "run_times": {"relaxation_and_ground_state": ["The learned potential PET-MAD, first guess at the structure, which DFT may not use (18 atoms): 10 s on 4 vCPUs (AMD EPYC).", "Our DFT code, r²SCAN single point, 2 runs (18 atoms): 27 s (48 k-points, light settings) and 58 s (18 k-points, spin-polarised) on 4 vCPUs (Intel Xeon).", "Our DFT code, r²SCAN single point, 2 runs (18 atoms, 48 k-points, spin-polarised, light settings): 18 to 22 s each on 16 vCPUs (Intel Xeon).", "Our DFT code, r²SCAN relaxation, 2 runs (18 atoms): 33 s (75 k-points, 5 steps) and 50 s (120 k-points, 3 steps) on 16 vCPUs (Intel Xeon).", "Our DFT code, r²SCAN single point with band energies (18 atoms, 64 k-points, bands at 85 k-points): 74 s on 16 vCPUs (Intel Xeon).", "Our DFT code, r²SCAN single point with density of states (18 atoms, 32 k-points, 256-point k-mesh for the density of states): 35 s on 16 vCPUs (Intel Xeon).", "Our DFT code, r²SCAN+SOC single point with density of states (18 atoms, 32 k-points, 256-point k-mesh for the density of states): 1.8 min on 16 vCPUs (Intel Xeon).", "Together these used 97 vCPU-minutes."]}}